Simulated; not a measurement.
{"formula": "InGaN2", "space_group": "Pmc2_1", "property": "electronic permittivity and Born charges", "method": {"name": "HSE06 perturbation theory, with the ions held, on the structure from r²SCAN", "program": "dft", "known_error": "In our tests of HSE06 on 19 crystals without moments, the electronic permittivity was typically 2% from the measured one, and at worst 35% too low."}, "notes": ["The indices and the reflectance, at normal incidence, hold well below the gap and above the vibrations, and the polarisability is by Clausius and Mossotti's relation. A single permittivity is a mean over directions, and the single index and the reflectance follow from the mean electronic permittivity. The principal indices are listed lowest first, and the birefringence is their spread.", "Tensors have x along a and y in the plane of a and b, and a Born tensor is that of the atom at its site's listed position, with a row for each direction of the field. An element's sites are numbered in the structure's order.", "The structure's stability wasn't tested in HSE06."], "caution": "Some of these results are doubtful; see the notes after them.", "values": {"electronic_permittivity": 5.97, "refractive_index": 2.44, "principal_refractive_indices": [2.423, 2.443, 2.461], "birefringence": 0.038, "reflectance_below_the_gap": 0.176, "electronic_polarisability_Å3_per_formula_unit": 7.94, "electronic_permittivity_tensor": [[5.87, 0, 0], [0, 5.97, 0], [0, 0, 6.06]], "born_charges_e": [{"site": "In", "mean": 2.87, "tensor": [[2.74, 0, 0], [0, 2.84, 0.08], [0, -0.1, 3.03]]}, {"site": "Ga", "mean": 2.76, "tensor": [[2.83, 0, 0], [0, 2.69, 0.12], [0, -0.12, 2.78]]}, {"site": "N1", "mean": -2.8, "tensor": [[-2.94, 0, 0], [0, -2.69, 0.07], [0, 0.08, -2.78]]}, {"site": "N2", "mean": -2.83, "tensor": [[-2.62, 0, 0], [0, -2.84, 0.14], [0, 0.14, -3.03]]}]}, "structure": {"cell": {"a": 3.344, "b": 5.855, "c": 5.452}, "sites": [["In", "2a", 0, 0.1736, 0], ["Ga", "2b", 0.5, 0.3394, 0.499], ["N", "2a", 0, 0.1838, 0.6014], ["N", "2b", 0.5, 0.3573, 0.1423]], "relaxed_in": "r²SCAN", "starting_structure": "an ordered model of a disordered alloy, made by putting other elements into a structure from the Materials Project or the Crystallography Open Database and relaxing it with the learned potential PET-OMat"}, "ground_state": {"method": "r²SCAN", "program": "dft", "energy_above_hull_meV_per_atom": 33, "magnetic_order": "none"}, "notes_on_the_results": {"notes": ["Where the gap without exact exchange is narrow or closed, as it is here, HSE06's electronic permittivity can be far off.", "The remaining notes are on the crystal's structure and ground state.", "At its size, the gap in r²SCAN is typically 20 to 40% too narrow, by our tests, and can be under half the real one."]}, "run_times": {"this_property": ["HSE06 single point (8 atoms, 72 k-points): 15 s on 16 vCPUs (AMD EPYC).", "HSE06 DFPT permittivity and Born charges with their ground state (8 atoms, 72 k-points, 768-point k-mesh for the field's response in a reduced basis, 24-point k-mesh for the exact exchange in that response): 7.8 min on 32 vCPUs (AMD EPYC).", "Together these used 4.2 vCPU-hours."]}}